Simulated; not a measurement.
{"formula": "Li4HP5O15", "space_group": "P-1", "property": "refractive index and optical absorption", "method": {"name": "r²SCAN by independent particles, moved to HSE06's gap, without excitons, local fields, phonons or spin–orbit coupling", "program": "dft", "known_error": "In our tests on 54 crystals with direct gaps over 1.2 eV, it missed the refractive index measured below the gap by 3% on average, while Abbe numbers were about a quarter too high, and absorption near the edge was often only half the measured."}, "notes": ["The onsets share the error of HSE06's gap. In our tests on 19 crystals other than halides to which it gave over 6 eV, HSE06 missed the measured gap, mostly an edge of absorption, by 0.65 eV on average, and was usually too narrow.", "The remaining notes are on the crystal's structure and ground state.", "The gap in r²SCAN is typically 20 to 30% too narrow, by our tests."], "values": {"refractive_index_at_long_wavelengths": 1.59, "electronic_permittivity": 2.52, "refractive_index_at_589_nm": 1.6, "refractive_index_at_589_nm_by_polarisation": {"at 44° from c": 1.59, "at 48° from c": 1.6, "at 46° from a": 1.61}, "birefringence_at_long_wavelengths": 0.024, "birefringence_at_589_nm": 0.025, "abbe_number": 87, "onset_of_direct_absorption_at_1_per_μm_eV": 8.48, "onset_above_band_gap_eV": 0.5, "onset_of_direct_absorption_at_10_per_μm_eV": 9.45, "direct_absorption_at_589_nm_per_μm": 0, "efficiency_of_an_ideal_solar_cell_0.5_μm_thick_by_direct_absorption_percent": 0.0}, "structure": {"cell": {"a": 6.615, "b": 7.258, "c": 11.413, "alpha": 72.49, "beta": 83.66, "gamma": 85.56}, "sites": [["Li", "2i", 0.0738, 0.1033, 0.3239], ["Li", "2i", 0.1131, 0.139, 0.0549], ["Li", "2i", 0.1869, 0.1879, 0.765], ["Li", "2i", 0.2212, 0.211, 0.5126], ["H", "2i", 0.4613, 0.1967, 0.9193], ["P", "2i", 0.1089, 0.5241, 0.1406], ["P", "2i", 0.2091, 0.6232, 0.5498], ["P", "2i", 0.2974, 0.7412, 0.2742], ["P", "2i", 0.3577, 0.7796, 0.9385], ["P", "2i", 0.4294, 0.8442, 0.671], ["O", "2i", 0.0366, 0.7677, 0.5477], ["O", "2i", 0.0648, 0.332, 0.8847], ["O", "2i", 0.0769, 0.3149, 0.1672], ["O", "2i", 0.1308, 0.8938, 0.2451], ["O", "2i", 0.1781, 0.4121, 0.5971], ["O", "2i", 0.1949, 0.9345, 0.9286], ["O", "2i", 0.229, 0.5485, 0.25], ["O", "2i", 0.2593, 0.9939, 0.6567], ["O", "2i", 0.2823, 0.5782, 0.0248], ["O", "2i", 0.3319, 0.6639, 0.4158], ["O", "2i", 0.36, 0.1023, 0.3807], ["O", "2i", 0.3816, 0.6674, 0.6241], ["O", "2i", 0.4324, 0.7299, 0.8161], ["O", "2i", 0.4433, 0.1874, 0.0135], ["O", "2i", 0.4951, 0.2122, 0.7911]], "relaxed_in": "r²SCAN", "starting_structure": "a calculated one from the Materials Project"}, "ground_state": {"method": "r²SCAN", "program": "dft", "energy_above_hull_meV_per_atom": 0, "magnetic_order": "none"}, "notes_on_the_results": {"notes": ["Every transition is moved up by 1.21 eV, which makes the least direct gap 8.02 eV, as in HSE06. The band gap in HSE06 is 7.97 eV, and without phonons nothing is absorbed between the two.", "The transition across r²SCAN's least direct gap, at Γ, is weak: its Kane energy 2|p|²/m is 0.03 eV, as a mean over polarisations. That is summed over the 2 transitions within about 0.03 eV of the lowest. The first transition at that point whose mean Kane energy is 1 eV or more lies 0.92 eV higher.", "Direct absorption that is under 1 per μm, but can still matter in a thick piece, begins at the least direct gap of 8.02 eV.", "Some polarisation reaches 1 per μm at 8.38 eV, and at 8.85 eV all of them do, a spread of 0.47 eV. The first polarisation lies at 28° from c and the last at 57° from a, 89° apart.", "Up to 15 eV, the mean ε₂, smoothed by 0.1 eV, has a peak of 3.8 at 11.9 eV."]}, "run_times": {"this_property": ["HSE06 single point with band energies (50 atoms, 12 k-points, bands at 5 k-points): 47 s on 16 vCPUs (AMD EPYC).", "r²SCAN single point with independent-particle optics (50 atoms, 40 k-points, 20-point k-mesh for the optics, 267 bands, k·p interpolation between the k-points): 55 s on 16 vCPUs (AMD EPYC).", "r²SCAN single point with independent-particle optics (50 atoms, 40 k-points, 1 k-point for the optics, 96 empty bands): 27 s on 16 vCPUs (AMD EPYC).", "Together these used 34 vCPU-minutes."]}}